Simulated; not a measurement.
{"formula": "MgCdSe2", "space_group": "R3m", "property": "point defect", "of": {"defect": "interstitial H"}, "method": {"name": "r²SCAN+rVV10 supercell at one k-point, searched from several starting structures in PBEsol, corrected for its size, and set against HSE06's band edges", "program": "VASP 6.6.1, with our DFT code for the band edges and the permittivity, and pydefect 0.10.1 for the correction", "known_error": "Hydrogen's levels were 0.07 eV from measured ones on average in eight semiconductors; formation energies were 0.5 eV off for Schottky and Frenkel pairs, nearly all in halides, and a like calculation of neutral oxygen vacancies was 0.8 eV off."}, "notes": ["Charges from +1 to −1 were calculated, in a supercell of 48 atoms whose images lie 11.3 Å apart. There, at one mean-value k-point, away from Γ, VASP relaxed twelve defect structures with PBEsol, and then, with r²SCAN+rVV10, the best at each charge that the defect held. A relaxation stops, often at its first step in the second functional, once it is predicted to gain under 4 meV more in the first or 8 meV in the second, and that gain is counted. One that runs out of steps may have up to 50 meV left. The size correction (after Kumagai and Oba) uses a static permittivity of 7.9 to 8.1 by axis.", "H₂ is taken as no richer than at 1000 K and 1 bar, and all else is at 0 K.", "Only its likeliest places were calculated, so a lower one may have been missed. Only the nearest neighbours are listed, so longer bonds may be left out.", "The remaining notes are on the crystal's structure and ground state.", "The gap in r²SCAN+rVV10 is typically 20 to 30% too narrow, by our tests."], "caution": "Some of these results are doubtful; see the notes after them.", "values": {"host_band_gap_eV": 2.31, "stable_charges": [1, -1], "transition_levels": [{"charges": "+1/-1", "above_valence_band_eV": 1.53, "below_conduction_band_eV": 0.78}], "formation_energy_with_fermi_level_at_valence_band_top_eV": {"+1": 0.58, "0": 2.72, "-1": 3.65}, "formation_energy_with_fermi_level_in_mid_gap_eV": 1.74, "growth_for_these_energies": {"favours_the_defect": "most", "chemical_potentials_from_elements_at_0_K_eV": {"H": -0.71}, "in_equilibrium_with": ["H₂ gas at 1000 K and 1 bar"]}}, "structure": {"cell": {"a": 4.256, "c": 20.802}, "sites": [["Mg", "3a", 0, 0, 0], ["Cd", "3a", 0, 0, 0.4979], ["Se", "3a", 0, 0, 0.3709], ["Se", "3a", 0, 0, 0.8768]], "relaxed_in": "r²SCAN+rVV10", "starting_structure": "a calculated one from the Alexandria database"}, "ground_state": {"method": "r²SCAN+rVV10", "program": "our DFT code", "energy_above_hull_meV_per_atom": 15, "magnetic_order": "none"}, "notes_on_the_results": {"notes": ["Aligned by the mean electrostatic potential, HSE06's valence-band top lies 0.30 eV below r²SCAN+rVV10's, and its conduction-band bottom 0.18 eV above r²SCAN+rVV10's, whose gap is 1.83 eV with the supercell's settings. Unless it is said below, a deep level stays put while those edges move, so its depth changes by that edge's shift.", "The level (+1/−1) takes more than one electron at once (negative U), and there the charge 0 lies 0.61 eV higher.", "At a charge of +1, it has 1 Se at 1.45 Å. At a charge of −1, it has 3 Mg at 2.03 Å.", "Another form of this crystal is 1 meV per atom lower, so this one may be unstable to a distortion that this supercell can't hold."]}, "run_times": {"this_property": ["Our DFT code, r²SCAN single point, 2 runs (4 atoms): 6 s (108 k-points) and 9 s (392 k-points) on 4 vCPUs (AMD EPYC).", "Our DFT code, r²SCAN single point with band energies, 3 runs (4 atoms): from 6 s (108 k-points, bands at 3 k-points) to 9 s (108 k-points, bands at 68 k-points) on 4 vCPUs, summing to 21 s.", "Our DFT code, HSE06 single point (4 atoms, 108 k-points): 11 s on 16 vCPUs (Intel Xeon).", "Our DFT code, r²SCAN DFPT Γ-point phonons, permittivity and Born charges with their ground state (4 atoms, 196 k-points, further k-points of its own for the field's response): 69 s on 4 vCPUs (Intel Xeon).", "pydefect, finite-size charge corrections, 12 runs: 1 to 3 s each on 4 vCPUs (AMD EPYC), summing to 24 s.", "Its runs, timed or not, include those on the perfect crystal, and any on an element, but not those behind its hull of competing phases."]}}